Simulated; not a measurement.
{"formula": "V5Se8", "space_group": "C2/m", "property": "magnetic moments under pressure", "method": {"name": "r²SCAN, from cells of slightly less and more volume with the shape and atoms relaxed, at 0 K", "program": "dft", "known_error": "In our tests of r²SCAN on three strongly magnetic metals, the net moment's fall with pressure was within 12% of the measured one in two of them, but three times too small in YFe₂, and in 29 crystals whose d ln m/d ln V was 1 or more, another meta-GGA found no magnetic order in half, and typically differed by a factor of two in the rest."}, "notes": ["r²SCAN can give V, Cr or Mn moments that are too large, or that the real metal lacks, and may then make it far too soft. In one test, on ten metals in which a third or more of the atoms were of those elements and had at least 1 μB, three bulk moduli were 24 to 43% below the measured ones, and the rest within 18%.", "The remaining notes are on the crystal's structure and ground state.", "r²SCAN can give a metal moments that are too large, or that the real one lacks, and can choose the wrong order.", "r²SCAN's large moments on V made several metals' volumes over 5% too large in our tests."], "caution": "The crystal's structure or ground state is in some doubt; see the notes after the results.", "structure": {"cell": {"a": 11.834, "b": 7.285, "c": 8.411, "beta": 133.39}, "sites": [["V", "2a", 0, 0, 0], ["V", "4h", 0, 0.2844, 0.5], ["V", "4i", 0.2834, 0, 0.0444], ["Se", "4i", 0.0108, 0, 0.317], ["Se", "4i", 0.4362, 0, 0.6554], ["Se", "8j", 0.2096, 0.2473, 0.1675]], "relaxed_in": "r²SCAN", "starting_structure": "a calculated one from the Materials Project"}, "values": {"log_moment_slope_with_log_volume": 0.36, "hydrostatic_bulk_modulus_GPa": 62.6}, "ground_state": {"method": "r²SCAN", "program": "dft", "energy_above_hull_meV_per_atom": 0, "magnetic_order": "ferromagnetic"}, "notes_on_the_results": {"notes": ["With 2% less and more volume (steps of 0.02 in ln V), and the shape and atoms relaxed, in the same magnetic order, the pressure changes by +1.31 and −1.19 GPa, which is a bulk modulus of 62.6 GPa. Each 1% of volume changes a by 0.46%, b by 0.28% and c by 0.37%, and the angles too.", "The integral of the spin density's size, which is 0.91 μB per atom, changes by −0.72% when squeezed and by +0.71% when stretched, so d ln m/d ln V is 0.36. The net moment doesn't change.", "The remaining notes are on the crystal's structure and ground state.", "The ground state's bands, in r²SCAN, touch or overlap only slightly, and that functional can close a real gap."]}, "run_times": {"this_property": ["r²SCAN relaxation in a fixed cell, 7 runs (13 atoms, 7×7×7 k-mesh, spin-polarised): from 44 s (1 step) to 2.3 min (5 steps) on 16 vCPUs (AMD EPYC), summing to 9.4 min."]}}